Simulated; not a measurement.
{"formula": "Ca2MgMoO6", "space_group": "P2_1/c", "property": "Seebeck coefficient against doping and temperature", "of": {"carriers": "holes"}, "method": {"name": "Boltzmann equation at a constant relaxation time, on HSE06's bands with spin–orbit coupling, as our own script fitted them to its levels and r²SCAN's", "program": "The DFT code and BoltzTraP2 26.3.1", "known_error": "In our only tests with gaps over 1 eV in r²SCAN, on three oxides and TiCoSb, whose gaps reach 2.2 eV, it fell short of all 14 measured coefficients, typically by a third."}, "notes": ["BoltzTraP2 interpolated the bands from 148 k-points that symmetry leaves distinct, and misses further points near the edges by about 5 meV.", "Each mass is that of one parabolic band with as many holes and the same conductivity or Seebeck coefficient.", "The values without an axis are for grains of all orientations side by side. In so low a symmetry the axes are the conductivity's principal ones, which are found anew at each doping and temperature.", "While one sign of carrier conducts, the coefficient depends on how the relaxation time changes with energy, and not on its length. The second set of values has scattering in proportion to the density of states, which in doped crystals missed measurements by more, nearly always falling short, and sometimes had the wrong sign.", "Doping only moves the Fermi level in the static crystal's bands, which is crude at 10²¹ per cm³. Phonon drag and polarons are left out, and whether the crystal can be so doped or so heated isn't calculated.", "The remaining notes are on the crystal's structure and ground state.", "The gap in r²SCAN is typically 20 to 30% too narrow, by our tests."], "caution": "Some of these results are doubtful; see the notes after them.", "values": {"net_doping_per_cm3": [1e+18, 1e+19, 1e+20, 1e+21], "seebeck_coefficient_microvolt_per_K": {"300 K": [774, 576, 380, 198], "600 K": [880, 682, 484, 290], "900 K": [937, 739, 541, 344]}, "seebeck_coefficient_with_scattering_by_density_of_states_microvolt_per_K": {"300 K": [661, 463, 267, 89], "600 K": [801, 602, 405, 217], "900 K": [881, 684, 486, 294]}, "seebeck_coefficient_by_axis_microvolt_per_K": {"best conducting": {"300 K": [759, 561, 364, 178], "600 K": [852, 654, 456, 260], "900 K": [906, 708, 510, 313]}, "second": {"300 K": [799, 601, 406, 228], "600 K": [894, 696, 498, 341], "900 K": [980, 782, 584, 387]}, "third": {"300 K": [801, 603, 408, 233], "600 K": [931, 734, 536, 302], "900 K": [942, 744, 546, 349]}}, "conductivity_over_relaxation_time_1e18_per_ohm_m_s": {"300 K": [0.0032, 0.032, 0.32, 2.6], "600 K": [0.0018, 0.018, 0.17, 1.7], "900 K": [0.0014, 0.014, 0.14, 1.4]}, "conductivity_over_relaxation_time_by_axis_1e18_per_ohm_m_s": {"best conducting": {"300 K": [0.0062, 0.062, 0.6, 4.9], "600 K": [0.0028, 0.028, 0.28, 2.6], "900 K": [0.002, 0.02, 0.2, 1.9]}, "second": {"300 K": [0.0019, 0.019, 0.19, 1.6], "600 K": [0.0012, 0.012, 0.12, 1.2], "900 K": [0.0013, 0.013, 0.13, 1.3]}, "third": {"300 K": [0.0016, 0.016, 0.16, 1.4], "600 K": [0.0012, 0.012, 0.12, 1.2], "900 K": [0.0011, 0.011, 0.11, 1.0]}}, "fermi_level_below_the_valence_band_top_eV": {"300 K": [-0.17, -0.11, -0.05, 0.01], "600 K": [-0.42, -0.3, -0.18, -0.06], "900 K": [-0.68, -0.5, -0.32, -0.14]}, "conductivity_mass_in_electron_masses": {"300 K": [8.7, 8.7, 8.9, 11], "600 K": [16, 16, 16, 17], "900 K": [20, 20, 20, 20]}, "seebeck_mass_in_electron_masses": {"300 K": [8.8, 8.8, 8.9, 9.4], "600 K": [10, 10, 10, 10], "900 K": [10, 10, 10, 10]}, "highest_power_factor_over_relaxation_time_1e10_W_per_m_K2_s": {"300 K": 10, "600 K": 14, "900 K": 17}, "doping_at_that_power_factor_per_cm3": {"300 K": 1e+21, "600 K": 1e+21, "900 K": 1e+21}, "seebeck_coefficient_at_that_power_factor_microvolt_per_K": {"300 K": 198, "600 K": 290, "900 K": 344}, "gap_of_these_bands_eV": 3.92}, "structure": {"cell": {"a": 5.39, "b": 5.551, "c": 9.378, "beta": 124.97}, "sites": [["Ca", "4e", 0.236, 0.0523, 0.7479], ["Mg", "2a", 0, 0, 0], ["Mo", "2d", 0.5, 0, 0.5], ["O", "4e", 0.1698, 0.195, 0.4563], ["O", "4e", 0.2592, 0.716, 0.4511], ["O", "4e", 0.348, 0.0272, 0.2595]], "relaxed_in": "r²SCAN", "starting_structure": "a calculated one from the Alexandria database"}, "ground_state": {"method": "r²SCAN", "program": "dft", "energy_above_hull_meV_per_atom": 0, "magnetic_order": "none"}, "notes_on_the_results": {"notes": ["The holes are so heavy that they may hop rather than move in bands, which the calculation assumes.", "The bands are r²SCAN's, corrected by a fit to HSE06's own levels at 38 k-points. Near the edges the fit misses a point that is left out of it by about 5 meV, on average.", "The bands have a gap of 3.92 eV, against a gap of 2.94 eV in r²SCAN with spin–orbit coupling.", "Within 0.3 eV of their top, the valence bands have maxima at a point near k = (0.39, 0, −0.62) (2 valleys), at a point near k = (0.5, 0.29, −0.5) (2 valleys, 0.06 eV lower), at the zone-boundary point k = (0, 0.5, 0) (one valley, 0.07 eV lower), at a point near k = (0.12, 0, 0.23) (2 valleys, 0.08 eV lower) and further off at other points. Here k is in the reciprocal axes of the conventional cell. Valleys with a barrier of under 15 meV between them count as one.", "The highest power factor is sought among the dopings of 10¹⁷ to 10²¹ per cm³ that give the coefficient the carriers' own sign, and leave the Fermi level within 0.5 eV of the gap. At 300, 600 and 900 K it is still rising at one of those limits."]}, "run_times": {"this_property": ["r²SCAN+SOC single point with band energies, 6 runs (20 atoms, 36 k-points): from 7 s (bands at 5 k-points) to 35 s (bands at 57 k-points) on 16 vCPUs, summing to 2.2 min.", "Gaussian-process model of a hybrid's correction to the bands, 3 runs: 2 s each on 4 vCPUs (Intel Xeon), summing to 6 s.", "HSE06+SOC single point with band energies, 3 runs (20 atoms, 18 k-points, light settings): from 1.8 min to 2.2 min (both of those: bands at 9 k-points) on 16 vCPUs, summing to 5.8 min.", "BoltzTraP2, band interpolation and Boltzmann transport (20 atoms, 20 bands, 148 irreducible k-points): 7 s on 4 vCPUs (Intel Xeon).", "BoltzTraP2, band interpolation and search for valleys (20 atoms, 20 bands, 148 irreducible k-points): 3 s on 4 vCPUs (Intel Xeon).", "Together these used 2.1 vCPU-hours."]}}